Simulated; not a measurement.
{"formula": "CaGa2P2", "space_group": "P6_3/mmc", "property": "electric field gradients and quadrupole couplings", "method": {"name": "r²SCAN", "program": "dft", "known_error": "In our tests on 74 crystals, 83 quadrupole couplings of various elements lay typically 10% from the measured ones, and within 25% four times in five, though small ones can be far off."}, "notes": ["The gradients are for atoms at rest. Vzz is the tensor's principal value of largest size. A coupling is the size of eQVzz/h, for the isotope's tabulated quadrupole moment Q (Stone, IAEA, INDC(NDS)-0833, 2021)."], "caution": "The crystal's structure or ground state is in some doubt; see the notes after the results.", "structure": {"cell": {"a": 3.839, "c": 16.397}, "sites": [["Ca", "2a", 0, 0, 0], ["Ga", "4f", "1/3", "2/3", 0.1754], ["P", "4f", "1/3", "2/3", 0.6154]], "relaxed_in": "r²SCAN", "starting_structure": "a calculated one from the Materials Project"}, "values": {"sites": {"Ca": {"Vzz_1e21_V_per_m2": 0.27, "asymmetry": 0.0, "isotope": "43Ca", "quadrupole_coupling_size_MHz": 0.265, "highest_NQR_line_MHz": 0.057}, "Ga": {"Vzz_1e21_V_per_m2": -6.25, "asymmetry": 0.0, "Vzz_axis": "along c (towards a neighbouring Ga)", "isotope": "69Ga", "quadrupole_coupling_size_MHz": 25.9, "highest_NQR_line_MHz": 12.9}, "P": {"Vzz_1e21_V_per_m2": -3.28, "asymmetry": 0.0}}}, "ground_state": {"method": "r²SCAN", "program": "dft", "energy_above_hull_meV_per_atom": 0, "magnetic_order": "none"}, "notes_on_the_results": {"notes": ["By Löwdin's projections, Ga's p orbital along the axis of Vzz holds 0.78 electrons, and the two across it 0.56 each on average. These counts move charge from anions to cations, so they compare only between sites with like neighbours, and to about 0.03 electron. They can explain a change of tens of percent in a gradient, but no smaller one.", "The remaining notes are on the crystal's structure and ground state.", "In r²SCAN, a gap as narrow as this crystal's is often half the real one, or less."]}, "run_times": {"this_property": ["r²SCAN single point with electric field gradients (10 atoms, 300 k-points): 9 s on 4 vCPUs (Intel Xeon).", "r²SCAN single point (10 atoms, 300 k-points): 5 s on 4 vCPUs (AMD EPYC).", "Together these used 56 vCPU-seconds."]}}